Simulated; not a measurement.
{"formula": "HfTi3CN3", "space_group": "Pm-3m", "property": "plasma frequency and Fermi velocity", "method": {"name": "r²SCAN", "program": "The DFT code and BoltzTraP2 26.3.1", "known_error": "In our tests on 28 metals, its plasma frequencies missed the measured ones by 13% in the median and were mostly too high, most of all in the magnets Fe and FeSn, at 1.7 and 2.6 times the measured."}, "notes": ["BoltzTraP2 interpolated the bands from 110 irreducible k-points. The sums over the Fermi surface are at 300 K, without spin–orbit coupling. The plasma frequency is Drude's, unscreened. All electrons are taken to have one mean free path λ, which isn't calculated. Correlations that make electrons heavier are left out."], "values": {"plasma_frequency_eV": 6.41, "rms_fermi_velocity_1e5_m_per_s": 6.66, "resistivity_times_mean_free_path_1e-16_ohm_m2": 8.17}, "structure": {"cell": {"a": 4.343}, "sites": [["Hf", "1a", 0, 0, 0], ["Ti", "3c", 0, 0.5, 0.5], ["C", "1b", 0.5, 0.5, 0.5], ["N", "3d", 0.5, 0, 0]], "relaxed_in": "r²SCAN", "starting_structure": "a calculated one, made by putting other elements into a structure from the Materials Project or the Crystallography Open Database and relaxing it with the learned potential PET-OMat"}, "ground_state": {"method": "r²SCAN", "program": "dft", "energy_above_hull_meV_per_atom": 39, "magnetic_order": "none"}, "notes_on_the_results": {"notes": ["On their own k-mesh, these sums have 0.36 states per eV and atom at the Fermi level."]}, "run_times": {"this_property": ["r²SCAN single point with band energies, 3 runs (8 atoms, 9×9×9 k-mesh): from 7 s (bands at 44 k-points) to 13 s (bands at 320 k-points) on 4 vCPUs (AMD EPYC), summing to 28 s.", "BoltzTraP2, band interpolation and Boltzmann transport, 2 runs (8 atoms, 6 bands): 8 s (44 irreducible k-points) and 8 s (110 irreducible k-points) on 4 vCPUs (AMD EPYC).", "Together these used 2.9 vCPU-minutes."]}}